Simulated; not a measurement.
{"material": "amorphous SiO₂/largely crystalline HfO₂ with an oxide layer of 75% Nb and 25% Dy", "family": "dipole layers between amorphous silica and largely crystalline hafnia", "design": {"dopant": "Dy", "codopant": "Nb", "share": 75}, "added_cations_1e14_per_cm2": {"Dy": 1.81, "Nb": 5.44}, "method": "Learned potentials made this structure. NEP89 quenched the two films, and PET-MAD relaxed them, and then, with every mass set to 25 u, melted the middle of the stack at 5000 K, held it at 3200 K for 4.5 ps, cooled it to 1400 K in 9 ps and then to 100 K, and relaxed it. r²SCAN in our DFT code at 500 eV (PAW, Γ point, dipole correction) then relaxed it for up to 12 steps, towards 0.12 eV/Å. Atoms tagged 0 stayed where the potentials put them, and those tagged 2 moved as one body. The undoped stacks' and crystalline oxides' values were calculated beforehand in our DFT code, with the same PAW files. A threshold shift is the vacuum step of a blank, which is the same stack with a layer of HfO₂, less this stack's. The learned potential is poor for open 4f shells, so it melted Y in place of Dy, and only the DFT relaxation tells the two apart. There Dy is trivalent, with its 4f electrons held in the core, so their levels are left out of the gap.", "check_against_measurements": "This method missed its check: for six elements, differences between mean shifts were 0.32 V off, where 0.25 was allowed and predicting no change gives 0.44. That supports a large change's direction, and not its size. The other quantities are unchecked. Measured with Dy alone, in other stacks: about −0.25 V from a 1 nm cap, of which an unknown share reached the interface (Van Elshocht et al., Journal of Vacuum Science and Technology B 27, 209, 2009). No measured shift was compared for Nb.", "limits": "There is no silicon channel, gate metal or fixed charge, and the layer was put at the interface by hand. The potentials have no explicit long-range electrostatics. PET-MAD's energies favour large dipoles more than r²SCAN's do, so it probably exaggerates differences between layers. The slab's free faces can set its gap. The melt's height is fixed by an assumed volume for each oxide, which the added thickness mostly repeats.", "note": "This is one small glass. Its step scatters from glass to glass by 0.6 to 1.2 V, depending on the layer, so only the mean of many is a prediction. A state's shares are as our DFT code divides it among the atoms, and another division would give other shares.", "caution": "Some of these results are doubtful; see the notes after them.", "zero_of_the_shifts": "The blank only adds HfO₂ to HfO₂, which should shift nothing, yet its vacuum step lies 0.26 ± 0.05 V from that of the stack with no layer, for an unknown cause. So the zero of these shifts is unsure by about that much, and those from the blank were mostly more negative than the measured ones. This layer's mean shift is negative from the blank and positive from the stack with no layer, so the calculation doesn't show which way it moves a threshold.", "threshold_shift_of_all_cells_V": {"mean": -0.151, "standard_error": 0.07, "cells": 128, "mean_from_the_stack_with_no_layer": 0.113}, "r2SCAN": {"vacuum_step_hafnia_less_silica_eV": -1.394, "slab_gap_eV": 3.435, "highest_filled_state_shares": {"Si": 0.0, "O": 0.95, "Hf": 0.05, "Dy": 0.0, "Nb": 0.0}, "lowest_empty_state_shares": {"Si": 0.0, "O": 0.32, "Hf": 0.05, "Dy": 0.01, "Nb": 0.62}, "threshold_shift_V": -0.114, "largest_force_left_eV_per_angstrom": 0.107, "dopants": {"Dy": {"effective_coordination_number": 5.33, "oxygen_bond_angstrom": 2.264, "share_of_its_oxygens_on_Si": 0.33, "share_of_its_oxygens_on_Hf": 0.42}, "Nb": {"effective_coordination_number": 4.38, "oxygen_bond_angstrom": 1.898, "share_of_its_oxygens_on_Si": 0.3, "share_of_its_oxygens_on_Hf": 0.56}}, "Si_O_Si_bridges": 42, "oxygens_on_one_Si": 12, "O_O_bonds": 0}, "structure_from_the_learned_potentials": {"cell_angstrom": [10.5, 10.5, 30.0], "elements": "Si O O O O O O Si O Si O O Si O Si Si O O O O O O O Si O Si Si Si O Si O O Si O Si O O O Si Si O O O O O O Si Si O O O O O O Si Si O O O O O Si Si O O O O Si O Si O Si O Hf Hf O Hf Hf Hf O O Hf Hf O O Hf Hf O Hf O O O O O O O Hf O Hf Hf O O O Hf O O O O O O Hf O O Hf O O O Hf O O O Hf O O O Hf O Hf O O O O O O O Hf Hf O Hf Hf O O O O O Dy O O O O O O O Nb Nb O O O O O O Nb Dy Nb Nb O O O Nb O", "tags": "00010101010100010110011010101001110000010110100111100011001011001011111012222121222122121121212221111221221122111111122222211221112121211221211111111111111111111111111111", "positions_angstrom": [[4.192, 7.309, 6.409], [10.113, 2.678, 7.085], [5.676, 0.878, 5.287], [3.824, 2.664, 13.529], [7.445, 2.252, 6.793], [3.799, 5.465, 12.646], [2.158, 2.069, 6.564], [4.873, 9.028, 11.598], [2.629, 6.923, 6.182], [2.412, 2.208, 12.853], [1.363, 6.406, 8.51], [2.096, 6.3, 10.859], [7.486, 5.762, 8.744], [6.693, 7.176, 8.631], [5.198, 10.013, 6.106], [8.125, 0.358, 9.855], [8.448, 8.192, 6.543], [7.652, 5.484, 10.315], [8.716, 7.864, 11.531], [10.499, 6.681, 6.142], [5.989, 3.708, 5.42], [4.36, 2.412, 10.309], [0.341, 8.294, 10.138], [3.377, 1.341, 7.36], [7.7, 8.129, 14.948], [1.363, 6.176, 6.882], [8.551, 8.471, 16.296], [5.959, 2.256, 6.17], [4.796, 0.51, 15.196], [1.162, 3.162, 7.246], [6.44, 9.789, 7.128], [8.046, 5.849, 12.781], [0.831, 6.726, 10.01], [9.125, 10.423, 11.05], [8.837, 1.728, 7.39], [5.156, 6.067, 6.05], [8.263, 9.516, 8.946], [6.666, 4.734, 7.79], [5.213, 7.354, 9.247], [0.566, 2.114, 14.947], [4.788, 8.552, 5.503], [6.614, 0.796, 10.218], [4.651, 6.244, 10.268], [4.737, 2.256, 7.27], [4.586, 0.112, 11.698], [1.644, 3.34, 8.801], [6.424, 5.077, 6.196], [1.096, 10.176, 13.656], [3.626, 8.071, 11.946], [6.151, 2.016, 12.427], [1.621, 1.783, 16.107], [8.926, 6.031, 8.06], [8.643, 1.626, 8.998], [3.774, 10.405, 6.776], [5.4, 1.405, 11.097], [8.713, 6.218, 11.331], [4.245, 7.67, 8.007], [7.83, 5.786, 5.695], [5.341, 8.739, 10.088], [1.404, 4.589, 6.559], [0.335, 9.348, 12.527], [9.893, 8.993, 11.278], [8.938, 6.659, 6.55], [8.978, 0.225, 6.778], [2.445, 4.55, 19.134], [2.813, 1.052, 8.857], [10.132, 5.826, 10.676], [2.71, 2.395, 9.812], [2.05, 2.489, 11.28], [3.536, 6.485, 11.485], [6.069, 8.534, 12.614], [8.029, 9.513, 7.336], [4.493, 9.322, 17.251], [9.526, 1.503, 24.286], [4.278, 9.336, 23.185], [0.779, 7.897, 24.709], [6.026, 1.501, 24.286], [0.726, 3.145, 19.257], [9.526, 6.752, 24.285], [4.245, 4.481, 21.019], [2.528, 8.22, 22.892], [7.775, 9.339, 23.188], [2.527, 6.749, 24.282], [5.641, 6.312, 14.507], [0.773, 5.457, 24.652], [0.777, 4.086, 23.183], [9.57, 5.652, 20.692], [7.772, 5.459, 24.658], [2.373, 0.434, 20.541], [0.859, 9.534, 21.01], [7.778, 2.651, 24.712], [0.818, 6.976, 13.259], [6.027, 2.972, 22.897], [1.823, 9.239, 14.798], [7.778, 7.901, 24.713], [4.276, 7.898, 24.711], [7.775, 4.089, 23.186], [2.588, 2.091, 19.366], [7.615, 8.524, 19.154], [4.156, 3.221, 18.695], [8.428, 7.258, 17.431], [2.527, 2.969, 22.891], [4.274, 2.648, 24.711], [4.423, 8.63, 19.21], [7.772, 0.21, 24.661], [9.515, 0.25, 22.701], [9.701, 4.652, 19.024], [9.656, 9.269, 19.033], [0.779, 2.648, 24.71], [2.522, 0.245, 22.7], [2.74, 5.848, 20.692], [7.96, 9.364, 21.011], [4.328, 7.033, 20.835], [5.957, 0.292, 17.162], [3.944, 9.699, 20.869], [7.085, 1.893, 18.164], [7.652, 4.291, 21.024], [0.777, 9.336, 23.184], [9.525, 8.224, 22.897], [6.022, 0.249, 22.701], [0.773, 0.207, 24.654], [4.276, 4.087, 23.184], [2.523, 5.495, 22.699], [3.792, 4.541, 16.997], [0.709, 4.23, 21.058], [6.027, 6.749, 24.285], [6.021, 5.498, 22.699], [6.01, 5.811, 20.496], [8.202, 1.636, 20.644], [0.742, 6.84, 20.505], [4.277, 0.206, 24.656], [1.293, 2.985, 13.753], [6.028, 8.222, 22.897], [2.844, 7.09, 18.774], [9.514, 5.499, 22.7], [9.55, 5.561, 17.139], [9.5, 0.141, 20.634], [9.526, 2.974, 22.897], [2.527, 1.5, 24.284], [0.92, 8.313, 19.121], [4.276, 5.456, 24.655], [9.699, 2.858, 15.362], [7.974, 6.784, 20.332], [4.454, 1.654, 17.507], [5.241, 2.075, 20.174], [3.979, 4.787, 14.594], [5.753, 3.549, 15.003], [0.032, 0.705, 14.309], [6.103, 9.881, 19.07], [0.905, 4.436, 17.184], [2.288, 0.604, 13.064], [2.436, 6.341, 15.577], [7.172, 1.383, 15.623], [6.898, 2.705, 19.925], [5.678, 1.929, 14.29], [2.286, 9.78, 18.755], [9.976, 6.016, 15.304], [8.012, 4.248, 16.901], [5.954, 7.296, 19.004], [7.728, 9.595, 17.13], [10.031, 8.707, 15.77], [2.296, 5.662, 17.399], [2.901, 0.107, 16.412], [8.454, 2.499, 16.751], [0.807, 7.331, 14.924], [5.933, 4.348, 19.059], [9.788, 2.166, 18.019], [0.496, 1.524, 20.457], [6.893, 7.158, 13.611], [0.621, 6.981, 17.615]]}, "structure_after_r2SCAN": {"cell_angstrom": [10.5, 10.5, 30.0], "elements": "Si O O O O O O Si O Si O O Si O Si Si O O O O O O O Si O Si Si Si O Si O O Si O Si O O O Si Si O O O O O O Si Si O O O O O O Si Si O O O O O Si Si O O O O Si O Si O Si O Hf Hf O Hf Hf Hf O O Hf Hf O O Hf Hf O Hf O O O O O O O Hf O Hf Hf O O O Hf O O O O O O Hf O O Hf O O O Hf O O O Hf O O O Hf O Hf O O O O O O O Hf Hf O Hf Hf O O O O O Dy O O O O O O O Nb Nb O O O O O O Nb Dy Nb Nb O O O Nb O", "tags": "00010101010100010110011010101001110000010110100111100011001011001011111012222121222122121121212221111221221122111111122222211221112121211221211111111111111111111111111111", "positions_angstrom": [[4.192, 7.309, 6.409], [10.113, 2.678, 7.085], [5.676, 0.878, 5.287], [3.584, 2.688, 13.574], [7.445, 2.252, 6.793], [3.751, 5.458, 12.653], [2.158, 2.069, 6.564], [4.831, 9.0, 11.594], [2.629, 6.923, 6.182], [2.206, 2.19, 12.861], [1.363, 6.406, 8.51], [2.04, 6.282, 10.886], [7.486, 5.762, 8.744], [6.693, 7.176, 8.631], [5.198, 10.013, 6.106], [8.1, 0.368, 9.858], [8.448, 8.192, 6.543], [7.624, 5.452, 10.308], [8.653, 7.845, 11.47], [10.499, 6.681, 6.142], [5.989, 3.708, 5.42], [4.305, 2.406, 10.348], [0.304, 8.276, 10.104], [3.377, 1.341, 7.36], [7.577, 8.119, 14.944], [1.363, 6.176, 6.882], [8.327, 8.43, 16.362], [5.959, 2.256, 6.17], [4.45, 0.492, 15.263], [1.162, 3.162, 7.246], [6.44, 9.789, 7.128], [8.002, 5.835, 12.778], [0.798, 6.709, 10.002], [9.101, 10.416, 11.046], [8.837, 1.728, 7.39], [5.156, 6.067, 6.05], [8.263, 9.516, 8.946], [6.666, 4.734, 7.79], [5.213, 7.354, 9.247], [0.297, 2.05, 14.902], [4.788, 8.552, 5.503], [6.606, 0.828, 10.284], [4.618, 6.249, 10.265], [4.737, 2.256, 7.27], [4.535, 0.081, 11.704], [1.644, 3.34, 8.801], [6.424, 5.077, 6.196], [0.95, 10.128, 13.646], [3.567, 8.059, 11.919], [5.984, 2.004, 12.518], [1.333, 1.766, 16.088], [8.926, 6.031, 8.06], [8.643, 1.626, 8.998], [3.774, 10.405, 6.776], [5.345, 1.396, 11.137], [8.673, 6.198, 11.328], [4.245, 7.67, 8.007], [7.83, 5.786, 5.695], [5.328, 8.739, 10.088], [1.404, 4.589, 6.559], [0.27, 9.268, 12.495], [9.834, 8.964, 11.234], [8.938, 6.659, 6.55], [8.978, 0.225, 6.778], [2.062, 4.457, 19.162], [2.813, 1.052, 8.857], [10.096, 5.816, 10.674], [2.673, 2.381, 9.823], [1.955, 2.446, 11.266], [3.496, 6.47, 11.479], [6.001, 8.46, 12.615], [8.029, 9.513, 7.336], [4.163, 9.231, 17.276], [9.172, 1.355, 24.31], [3.924, 9.188, 23.209], [0.426, 7.749, 24.734], [5.673, 1.353, 24.311], [0.382, 3.021, 19.294], [9.172, 6.604, 24.309], [3.879, 4.334, 21.005], [2.174, 8.072, 22.917], [7.422, 9.191, 23.212], [2.174, 6.601, 24.306], [5.587, 6.215, 14.54], [0.42, 5.309, 24.676], [0.423, 3.938, 23.208], [9.236, 5.525, 20.715], [7.418, 5.311, 24.683], [2.024, 0.312, 20.571], [0.515, 9.402, 21.041], [7.424, 2.503, 24.736], [0.589, 6.951, 13.326], [5.674, 2.824, 22.921], [1.605, 9.194, 14.823], [7.425, 7.752, 24.737], [3.923, 7.75, 24.735], [7.422, 3.941, 23.21], [2.253, 2.002, 19.442], [7.28, 8.404, 19.175], [3.82, 3.141, 18.773], [8.14, 7.173, 17.446], [2.174, 2.821, 22.916], [3.921, 2.5, 24.735], [4.105, 8.523, 19.218], [7.418, 0.062, 24.685], [9.161, 0.102, 22.725], [9.39, 4.559, 19.025], [9.32, 9.154, 19.061], [0.426, 2.5, 24.734], [2.169, 0.097, 22.724], [2.408, 5.752, 20.728], [7.612, 9.237, 21.03], [4.01, 6.894, 20.883], [5.629, 0.205, 17.19], [3.589, 9.565, 20.881], [6.777, 1.799, 18.152], [7.327, 4.169, 21.049], [0.424, 9.188, 23.208], [9.172, 8.076, 22.921], [5.669, 0.101, 22.725], [0.42, 0.059, 24.678], [3.923, 3.939, 23.208], [2.17, 5.347, 22.723], [3.497, 4.458, 17.066], [0.332, 4.078, 21.089], [5.674, 6.601, 24.31], [5.667, 5.35, 22.723], [5.694, 5.693, 20.523], [7.889, 1.53, 20.664], [0.404, 6.714, 20.522], [3.924, 0.058, 24.68], [1.016, 2.921, 13.702], [5.674, 8.074, 22.921], [2.528, 6.997, 18.815], [9.161, 5.351, 22.724], [9.246, 5.46, 17.128], [9.155, 0.01, 20.668], [9.173, 2.825, 22.921], [2.174, 1.352, 24.308], [0.582, 8.206, 19.145], [3.923, 5.308, 24.679], [9.395, 2.727, 15.326], [7.642, 6.658, 20.351], [4.118, 1.547, 17.612], [4.952, 1.973, 20.21], [3.835, 4.817, 14.634], [5.485, 3.462, 15.12], [-0.173, 0.625, 14.249], [5.777, 9.77, 19.09], [0.59, 4.358, 17.13], [2.132, 0.583, 13.082], [2.194, 6.281, 15.624], [6.865, 1.256, 15.635], [6.599, 2.593, 19.912], [5.388, 1.871, 14.344], [1.92, 9.702, 18.768], [9.678, 6.032, 15.319], [7.725, 4.135, 16.891], [5.619, 7.178, 19.033], [7.417, 9.51, 17.165], [9.843, 8.704, 15.948], [1.986, 5.558, 17.434], [2.566, 0.066, 16.503], [8.158, 2.385, 16.728], [0.575, 7.296, 14.992], [5.62, 4.243, 19.084], [9.469, 2.062, 18.02], [0.152, 1.384, 20.458], [6.811, 7.092, 13.629], [0.32, 6.856, 17.655]]}, "notes_on_the_results": {"known_limit": "Where our DFT code holds a lanthanide's 4f shell in the core, it uses pslibrary's PAW files with an added f projector. That projector was set by agreement with VASP, so a repeat in VASP isn't wholly independent. "}, "run_times": ["melt and quench of 2 cells with the learned potential PET-MAD, 64 runs (170 atoms): 2,602 to 6,623 s each on 4 vCPUs (AMD EPYC, Intel Xeon).", "r²SCAN relaxation in our DFT code, 128 runs (170 atoms): 112 to 731 s each on 16 vCPUs (AMD EPYC, Intel Xeon).", "HSE06 single point in our DFT code, 4 runs (170 atoms): 587 to 910 s each on 16 vCPUs (AMD EPYC, Intel Xeon)."]}